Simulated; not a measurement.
{"formula": "Zr3NiIrAuAl3", "space_group": "P-6", "property": "orbital make-up of the electronic states", "method": {"name": "r²SCAN, with Löwdin's projections of the states", "program": "our DFT code", "known_error": "In our tests on 61 crystals, our DFT code and VASP agreed within 0.05 eV on a centre and 1 point on a share nine times in ten, but another choice of orbitals often changes a share by 10 to 60% of itself, and typically moves a centre by 0.1 eV, or by 0.3 for an early metal's d and 0.7 for a metal's p."}, "notes": ["Our DFT code projects the states on free atoms' orbitals, made orthogonal by Löwdin's method, and our own script averages over energy, so counts and shares are approximate.", "A shell's centre is the mean energy of the middle 80% of its filled states, over all its element's atoms, and its marks are the means around their 10% and 90% points. Its count includes its share of the bonds, so a formally empty shell has one too.", "Energies are from the Fermi level, and states are counted down to −12 eV, or −17 for Zr 4d and Al 3p. A shell may have gaps between its marks, so its centre is a mean and needn't be a level. Weight in a distant band can pull a mark far out, and the centre too.", "Densities of states are of both spins, and are converged to about 5%, except beside narrow peaks and in dips. Those at the Fermi level are averaged over about 0.1 eV, so beside a steep edge they take in its tail.", "The rest of the states lies in shells that aren't named, such as most elements' outer s, or in no orbital, as between the atoms. Most metals' empty p shells aren't projected on, so their neighbours' counts and shares take in part of that weight.", "These states are calculated without spin–orbit coupling, which would split Au 5d and Ir 5d."], "values": {"filled_shells": {"Zr 4d": {"electrons_per_atom": 3.0, "centre_eV": -2.67, "lower_mark_eV": -5.9, "upper_mark_eV": -0.5}, "Ni 3d": {"electrons_per_atom": 8.9, "centre_eV": -2.43, "lower_mark_eV": -3.4, "upper_mark_eV": -1.3}, "Ir 5d": {"electrons_per_atom": 7.9, "centre_eV": -3.53, "lower_mark_eV": -4.8, "upper_mark_eV": -1.9}, "Au 5d": {"electrons_per_atom": 9.5, "centre_eV": -5.7, "lower_mark_eV": -6.5, "upper_mark_eV": -4.3}, "Al 3p": {"electrons_per_atom": 2.4, "centre_eV": -3.18, "lower_mark_eV": -6.7, "upper_mark_eV": -0.7}}, "states_at_the_fermi_level_per_eV_per_atom": 0.25, "mean_states_per_eV_per_atom_in_ranges_from_the_fermi_level": {"−1.5 to 0 eV": 0.6, "−0.3 to 0 eV": 0.35, "0 to 0.3 eV": 0.27, "0 to 1.5 eV": 0.61}, "shares_at_the_fermi_level_percent": {"Zr 4d": 50, "Al 3p": 18, "Ir 5d": 8, "Ni 3d": 8, "Au 5d": 3, "the rest": 13}, "states_at_the_fermi_level_per_eV_per_atom_of_its_element": {"Zr 4d": 0.37, "Ni 3d": 0.18, "Ir 5d": 0.19, "Au 5d": 0.072, "Al 3p": 0.13}}, "structure": {"cell": {"a": 7.108, "c": 3.555}, "sites": [["Zr", "3j", 0.0158, 0.405, 0], ["Ni", "1a", 0, 0, 0], ["Ir", "1d", "1/3", "2/3", 0.5], ["Au", "1f", "2/3", "1/3", 0.5], ["Al", "3k", 0.2436, 0.241, 0.5]], "relaxed_in": "r²SCAN", "starting_structure": "a calculated one from the Open Quantum Materials Database"}, "ground_state": {"method": "r²SCAN", "program": "our DFT code", "energy_above_hull_meV_per_atom": 3, "magnetic_order": "none"}, "notes_on_the_results": {"notes": ["Within 1.5 eV of the Fermi level the density of states, per eV and atom and averaged over about 0.1 eV, is highest (0.98) at +1.00 eV. Within 1.5 eV of the Fermi level it is lowest (0.25) at the Fermi level."]}, "run_times": {"this_property": ["Our DFT code, r²SCAN single point with density of states (9 atoms, 360 k-points, 2,299-point k-mesh for the density of states): 30 s on 16 vCPUs (AMD EPYC)."]}}